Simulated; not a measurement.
{"formula": "Cs2W3O9(TeO3)", "space_group": "P6_3", "property": "the electronic and static permittivities, Born charges and optical vibrations at Γ", "method": {"name": "the dielectric response, starting from the crystal as relaxed in BLYP", "program": "our DFT code", "run_in": "BLYP", "as_run": ["Our DFT code calculated the response to a field and the vibrations at Γ by perturbation theory in BLYP, for the relaxed crystal."], "by_quantity": ["birefringence: BLYP, of the electrons alone, at long wavelengths; in size", "refractive index: BLYP, of the electrons alone, at long wavelengths"], "in_general": "Perturbation theory gives the electronic permittivity and, except in most magnets, the Born charges. Where it can't take the ground state's functional, another stands in. Harmonic vibrations give the ions' part. Against measurements, r²SCAN's electronic permittivity was typically 5% off (HSE06's 2%), at worst 31% high or 66% low, and the top frequency 3%. Across 120 crystals, r²SCAN's static permittivity was typically 4% off below 20, and 21% above. Our DFT code gives the electrons' response and force constants. A repeat uses VASP. Our own scripts take slopes where runs give only forces or Berry phases, impose symmetry and sum rules, find the modes, and apply Gonze and Lee's formulas."}, "notes": ["Our DFT code calculated the response to a field and the vibrations at Γ by perturbation theory in BLYP, for the relaxed crystal."], "caution": "Some of these results are doubtful; see the notes after them.", "structure": {"cell": {"a": 7.477, "c": 13.293}, "sites": [["Cs", "2b", "1/3", "2/3", 0], ["Cs", "2b", "1/3", "2/3", 0.3733], ["W", "6c", 0.1457, 0.3374, 0.6755], ["Te", "2a", 0, 0, 0.4494], ["O", "6c", 0.0907, 0.5478, 0.6424], ["O", "6c", 0.1213, 0.2461, 0.1809], ["O", "6c", 0.1294, 0.8651, 0.5155], ["O", "6c", 0.1888, 0.3803, 0.806]], "relaxed_in": "BLYP", "starting_structure": "a measured one from the Crystallography Open Database"}, "values": {"electronic_permittivity": 4.11, "static_permittivity": 21.8, "refractive_index": 2.028, "birefringence": 0.205, "lowest_optical_vibration_at_Γ_in_cm⁻¹": 19, "highest_vibration_at_Γ_without_the_longitudinal_shift_in_cm⁻¹": 912, "highest_vibration_at_Γ_with_the_longitudinal_shift_in_cm⁻¹": 912}, "notes_on_the_results": {"notes": ["Electronic permittivity ε∞, with the ions held: 4.38 in the plane of a and b and 3.57 along c, with a mean of 4.11. Well below the gap and above the vibrations, the mean gives a refractive index of 2.028, and the birefringence is 0.205, with the lower index for a field along c.", "Born charges in e, as means over directions, with their range over an element's sites: Cs +1.41 to +1.46, W +7.27, Te +3.27, O −2.90 to −1.74.", "Static permittivity, with the ions free and the cell held: 27.4 in the plane of a and b and 10.6 along c, with a mean of 21.8. Of the 17.7 that the ions add to the mean, 2.97 comes from the vibration at 172 cm⁻¹ (kinetic energy 57% O and 39% W), 2.56 from that at 210 cm⁻¹ (86% O) and 2.11 from that at 87 cm⁻¹ (49% W, 31% Te and 18% O). The lowest vibration that adds 0.1 or more is at 38 cm⁻¹ (82% Cs and 13% W), and adds 1.76. The polar vibrations' mean frequency, weighted by what each adds and taken over inverse squares, is 81 cm⁻¹.", "Optical vibrations at Γ, without the longitudinal shift, run from 19 to 912 cm⁻¹, and number 105. The lowest one's kinetic energy is 41% Cs, 38% W and 14% O, and the highest one's 98% O. With the field that a long polar wave brings, the polar vibrations reach 911 cm⁻¹ at most, so the highest frequency is still the 912 of one that isn't polar.", "The lowest frequency is too near zero to tell whether the crystal would distort, since for such a vibration a real one under 20 cm⁻¹ can't be told from an imaginary one."], "on_the_method": {"caveats": ["The lowest frequency is too near zero to tell whether the crystal would distort, since for such a vibration a real one under 20 cm⁻¹ can't be told from an imaginary one."]}}, "run_times": {"this_calculation": ["Our DFT code, BLYP DFPT Γ-point phonons, permittivity and Born charges with their ground state (36 atoms, 32 k-points, 32-point k-mesh for the density and further k-points of its own for the field's response): 2.9 min on 16 vCPUs (AMD EPYC)."]}}